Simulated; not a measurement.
{"material": "amorphous Zr₉₁Y₉ oxide", "family": "amorphous high-κ oxides", "design": {"base": "Zr", "second": "Y", "second_percent": 9, "third": null, "third_percent": 0, "fourth": null, "fourth_percent": 0, "nitrogen": 0}, "nominal_atomic_percent": {"O": 66.16, "Y": 3.05, "Zr": 30.8}, "method": "One cell of this glass, which learned potentials quenched from the melt and DFT then relaxed. One cell's values scatter about the glass's. Springs kept the hot anions from pairing. So fast a quench leaves more disorder than a real glass has, and the composition may really crystallise or unmix. VASP then calculated the cells in r²SCAN+rVV10 at one k-point, without spin. A learned potential proposes how the ions follow a strain or a field, and directions in which it slides are pinned. That can leave one cell's modulus a fifth too high. The moduli are Voigt's averages, an upper bound. Neighbours are counted within 1.32 times the cation's usual distance to its three nearest anions, and their means are over the cations. The mean bond length averages each kind of bond's median. The formation energy is from the elements' crystals and molecules, with no correction. The electrons' responses are plain r²SCAN's. The spectrum is of independent electrons on a finer mesh, with the empty bands raised by HSE06's shift. Tauc's line is fitted where α is 30,000 to 200,000 per cm, and no gap is given where it ends well below the cells' lowest transitions. The index is at 633 nm, from ε∞ in a finite field, with that spectrum's dispersion.", "check_against_measurements": {"summary": "Against measurements on dense films and bulk glasses of oxides and oxynitrides, this method's mean error, and its root-mean-square error in a change, were: density 1% low and 5% (45 cases); Young's modulus 18% low and 21% (29 cases); index 1% high and 3% (34 cases); dielectric constant κ 3% low and 37% (76 cases); Tauc gap 13% low and 23% (31 cases, and 1 with no value). Over amorphous materials of all sorts, they were 1% high and 2% for 50 bond lengths, and 1% high and 13% for 53 coordination numbers. No formation energy or thermal conductivity was compared.", "properties": {"density": {"bar": "met", "least_change_taken_as_resolved": "12%"}, "Young's modulus": {"bar": "missed, with an error in a change of 21% (23% among films), against a bar of 11% and 64% for predicting no change", "least_change_taken_as_resolved": "26%"}, "refractive index": {"bar": "missed, with an error in a change of 4.1% among films, against a bar of 3.5% and 19% for predicting no change", "least_change_taken_as_resolved": "7%"}, "dielectric constant κ": {"bar": "missed, with an error in a change of 37% (45% among films), against a bar of 15% and 90% for predicting no change", "least_change_taken_as_resolved": "57%"}, "Tauc gap": {"bar": "missed, with an error in a change of 23%, against a bar of 9% and 39% for predicting no change", "least_change_taken_as_resolved": "26%"}, "mean bond length": {"bar": "missed, with an error in a change of 2.7% among films, against a bar of 2% and 22% for predicting no change", "least_change_taken_as_resolved": "4%"}, "mean coordination number": {"bar": "missed, with an error in a change of 13% (15% among films), against a bar of 10% and 69% for predicting no change", "least_change_taken_as_resolved": "17%"}}}, "known_limit": "In the comparison with measurements, five of nine films with much La or Zr had a calculated κ of 1.6 to 1.8 times the measured one, though two of LaLuO₃ had a third too little. So a rise in κ that comes from adding either may not be real.", "atoms_in_the_cell": {"O": 65, "Y": 2, "Zr": 31}, "density_g_per_cm3": 5.471, "mean_coordination": 6.455, "mean_bond_length_angstrom": 2.142, "formation_energy_ev_per_atom": -3.687, "static_dielectric_constant": 23.368, "refractive_index": 2.173, "tauc_gap_ev": 5.195, "electronic_dielectric_constant": 4.562, "hse06_gap_between_levels_at_gamma_ev": 5.099, "failures": ["It gave no elastic constants. They came out unstable, which this method's noise can cause."], "structure_from_the_learned_potential": {"cubic_cell_side_angstrom": 10.707, "positions_angstrom": {"O": [[6.731, 3.438, 8.935], [5.688, 1.634, 0.428], [8.752, 3.528, 4.167], [0.572, 1.006, 8.365], [3.917, 6.808, 6.839], [3.524, 4.534, 5.18], [1.676, 3.707, 7.882], [0.539, 5.02, 4.899], [5.866, 7.568, 8.95], [4.33, 3.936, 10.693], [8.552, 0.243, 8.198], [10.08, 9.084, 2.055], [1.63, 6.6, 1.963], [1.473, 10.154, 5.457], [4.386, 10.082, 2.909], [10.625, 7.403, 0.241], [1.58, 2.319, 5.421], [6.647, 4.099, 1.68], [6.684, 5.47, 10.339], [8.668, 6.228, 4.792], [2.456, 9.22, 10.631], [3.447, 1.368, 8.036], [8.336, 7.61, 9.918], [0.354, 1.584, 2.928], [8.714, 8.398, 7.448], [7.045, 9.17, 2.186], [8.634, 0.45, 2.859], [1.635, 7.263, 4.764], [3.939, 6.276, 9.848], [7.067, 10.638, 5.327], [10.678, 9.437, 9.173], [0.69, 0.715, 0.34], [6.225, 9.313, 7.25], [6.248, 7.716, 4.764], [9.503, 5.103, 9.966], [6.486, 4.826, 4.409], [5.99, 1.103, 8.191], [3.016, 1.804, 2.747], [1.078, 5.955, 9.1], [3.906, 4.803, 2.39], [3.369, 9.485, 8.15], [4.205, 4.022, 8.112], [9.733, 5.847, 7.262], [9.309, 2.676, 9.217], [1.623, 9.874, 2.869], [6.565, 5.678, 6.889], [8.312, 1.732, 0.46], [4.147, 1.412, 5.518], [3.014, 1.636, 10.531], [9.266, 4.097, 1.582], [0.706, 7.993, 7.1], [6.756, 6.681, 2.101], [5.749, 9.768, 10.295], [1.111, 4.025, 2.645], [3.998, 9.486, 5.432], [6.345, 1.518, 2.987], [7.036, 2.714, 6.042], [4.51, 7.692, 1.194], [9.395, 6.476, 2.234], [9.728, 1.062, 5.173], [9.606, 8.896, 4.987], [4.004, 6.93, 3.855], [1.289, 3.87, 0.061], [8.369, 9.958, 0.044], [9.369, 3.352, 6.82]], "Y": [[10.451, 10.196, 6.915], [4.859, 2.782, 2.124]], "Zr": [[2.634, 4.716, 9.445], [5.065, 6.0, 5.307], [4.747, 0.004, 6.947], [10.209, 7.455, 8.904], [7.31, 9.128, 9.003], [1.588, 2.242, 1.421], [7.955, 5.159, 2.915], [7.768, 2.079, 7.783], [5.307, 8.382, 2.996], [8.006, 3.768, 10.691], [5.65, 5.555, 8.661], [4.798, 2.271, 9.473], [10.467, 4.195, 8.324], [2.082, 0.237, 9.369], [0.082, 3.029, 4.346], [10.386, 10.407, 3.62], [7.76, 1.54, 4.382], [9.705, 0.658, 9.958], [2.33, 5.529, 3.643], [5.159, 5.707, 1.062], [8.037, 4.652, 5.92], [2.639, 8.246, 6.283], [3.091, 2.955, 6.461], [2.992, 0.184, 4.135], [7.055, 0.383, 1.351], [4.317, 8.438, 9.96], [8.511, 8.027, 1.227], [10.475, 6.864, 5.542], [0.054, 5.398, 0.998], [1.264, 8.523, 1.404], [7.568, 8.792, 5.762]]}}, "structure_relaxed_by_dft": {"cubic_cell_side_angstrom": 10.708, "positions_angstrom": {"O": [[6.727, 3.434, 8.933], [5.684, 1.63, 0.435], [8.753, 3.531, 4.167], [0.567, 1.022, 8.362], [3.928, 6.817, 6.848], [3.528, 4.541, 5.19], [1.681, 3.713, 7.863], [0.531, 5.016, 4.901], [5.874, 7.563, 8.957], [4.327, 3.934, 10.695], [8.548, 0.232, 8.203], [10.078, 9.084, 2.062], [1.616, 6.611, 1.978], [1.495, 10.15, 5.478], [4.385, 10.087, 2.912], [10.63, 7.407, 0.239], [1.611, 2.304, 5.393], [6.642, 4.098, 1.683], [6.689, 5.463, 10.343], [8.671, 6.242, 4.791], [2.463, 9.236, 10.635], [3.453, 1.358, 8.028], [8.337, 7.608, 9.923], [0.341, 1.591, 2.922], [8.722, 8.395, 7.455], [7.042, 9.178, 2.183], [8.627, 0.457, 2.865], [1.647, 7.262, 4.775], [3.942, 6.268, 9.854], [7.064, 10.653, 5.358], [10.695, 9.445, 9.169], [0.686, 0.707, 0.342], [6.228, 9.29, 7.245], [6.247, 7.722, 4.758], [9.506, 5.11, 9.961], [6.489, 4.831, 4.419], [6.001, 1.092, 8.2], [3.012, 1.8, 2.738], [1.082, 5.955, 9.098], [3.906, 4.803, 2.396], [3.363, 9.474, 8.141], [4.215, 4.012, 8.108], [9.74, 5.842, 7.257], [9.303, 2.672, 9.216], [1.612, 9.882, 2.876], [6.576, 5.685, 6.891], [8.315, 1.733, 0.463], [4.173, 1.413, 5.516], [3.0, 1.653, 10.519], [9.261, 4.103, 1.585], [0.699, 7.991, 7.102], [6.751, 6.685, 2.101], [5.73, 9.771, 10.272], [1.111, 4.03, 2.641], [4.006, 9.487, 5.431], [6.335, 1.518, 3.006], [7.041, 2.732, 6.046], [4.505, 7.694, 1.186], [9.395, 6.48, 2.237], [9.729, 1.074, 5.179], [9.61, 8.913, 4.995], [4.011, 6.923, 3.846], [1.268, 3.871, 0.045], [8.37, 9.953, 0.049], [9.386, 3.341, 6.816]], "Y": [[10.452, 10.204, 6.914], [4.858, 2.783, 2.135]], "Zr": [[2.634, 4.709, 9.438], [5.07, 6.009, 5.312], [4.768, 10.707, 6.936], [10.204, 7.446, 8.896], [7.302, 9.124, 9.005], [1.581, 2.246, 1.416], [7.949, 5.165, 2.921], [7.768, 2.078, 7.786], [5.305, 8.38, 2.986], [8.006, 3.77, 10.695], [5.656, 5.553, 8.66], [4.798, 2.262, 9.48], [10.474, 4.183, 8.332], [2.074, 0.232, 9.361], [0.083, 3.025, 4.363], [10.378, 10.414, 3.612], [7.752, 1.549, 4.397], [9.702, 0.649, 9.958], [2.334, 5.531, 3.644], [5.155, 5.703, 1.059], [8.052, 4.66, 5.927], [2.638, 8.262, 6.301], [3.108, 2.952, 6.46], [2.995, 0.195, 4.139], [7.061, 0.393, 1.366], [4.302, 8.43, 9.951], [8.511, 8.033, 1.225], [10.486, 6.87, 5.538], [0.052, 5.403, 1.009], [1.262, 8.535, 1.401], [7.576, 8.786, 5.764]]}}, "run_times": ["melt and quench on the learned potential PET-MAD-S 1.6, 6 runs (98 to 103 atoms): 7,035 to 7,481 s each on 4 vCPUs (AMD EPYC).", "r²SCAN+rVV10 relaxation in VASP, 6 runs (98 to 103 atoms): 426 to 1,625 s each on 16 vCPUs (AMD EPYC).", "r²SCAN response to a field in VASP, 4 runs (98 to 103 atoms): 944 to 2,523 s each on 16 vCPUs (AMD EPYC, Intel Xeon).", "r²SCAN+rVV10 force constants in VASP, 4 runs (98 to 103 atoms): 321 to 1,141 s each on 16 vCPUs (AMD EPYC, Intel Xeon).", "r²SCAN+rVV10 elastic constants in VASP, 5 runs (98 to 103 atoms): 701 to 1,173 s each on 16 vCPUs (AMD EPYC, Intel Xeon).", "HSE06 levels in VASP, 4 runs (98 to 103 atoms): 196 to 600 s each on 16 vCPUs (AMD EPYC, Intel Xeon).", "r²SCAN optical spectrum in VASP, 4 runs (98 to 103 atoms): 512 to 1,043 s each on 16 vCPUs (AMD EPYC, Intel Xeon).", "r²SCAN+rVV10 elastic constants in VASP, with no result: 879 s on 16 vCPUs (AMD EPYC)."]}